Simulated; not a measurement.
{"formula": "C10H13N3O", "space_group": "P-1", "property": "Bader charges", "method": {"name": "r²SCAN+rVV10, with Bader's analysis of the density", "program": "our DFT code", "known_error": "In our tests on over 100 crystals, our DFT code's and VASP's mean charges of an element differed by 0.01 e in the median, and by about 0.3 e at most, in perchlorates, where our DFT code's match a calculation with all the electrons."}, "notes": ["Sites are numbered by element in the order of the structure's list, and are given only where an element's atoms differ by 0.05 e or more.", "A Bader charge is not an oxidation state: in a salt it's usually smaller, and in an alloy it also counts how the atoms share the space.", "Our own script averages the atoms' charges, and gives any maximum of the density on a bond between two like atoms of a non-metal or metalloid to those atoms.", "The remaining notes are on the crystal's structure and ground state.", "In a crystal of molecules, the gap in r²SCAN+rVV10 was typically 35 to 45% narrower than by G₀W₀ in our tests."], "structure": {"cell": {"a": 5.362, "b": 6.066, "c": 15.078, "alpha": 87.69, "beta": 85.57, "gamma": 70.7}, "sites": [["C", "2i", 0.0043, 0.128, 0.1436], ["C", "2i", 0.0183, 0.0085, 0.2359], ["C", "2i", 0.0534, 0.7499, 0.227], ["C", "2i", 0.2133, 0.8715, 0.7036], ["C", "2i", 0.2264, 0.2323, 0.4421], ["C", "2i", 0.2552, 0.0081, 0.0856], ["C", "2i", 0.3054, 0.7462, 0.0785], ["C", "2i", 0.3078, 0.6309, 0.1705], ["C", "2i", 0.4425, 0.242, 0.3866], ["C", "2i", 0.4659, 0.5695, 0.628], ["H", "2i", 0.0238, 0.6862, 0.8499], ["H", "2i", 0.0557, 0.6667, 0.2927], ["H", "2i", 0.1178, 0.266, 0.8044], ["H", "2i", 0.1696, 0.8833, 0.8873], ["H", "2i", 0.1496, 0.7184, 0.0418], ["H", "2i", 0.194, 0.0219, 0.2655], ["H", "2i", 0.244, 0.0904, 0.0195], ["H", "2i", 0.2847, 0.7056, 0.4407], ["H", "2i", 0.3383, 0.4442, 0.1648], ["H", "2i", 0.4243, 0.0341, 0.1151], ["H", "2i", 0.4761, 0.6438, 0.2042], ["H", "2i", 0.4531, 0.2376, 0.6241], ["H", "2i", 0.4927, 0.6641, 0.04], ["O", "2i", 0.2494, 0.6408, 0.6857], ["N", "2i", 0.0447, 0.2296, 0.4887], ["N", "2i", 0.3895, 0.9468, 0.6631], ["N", "2i", 0.4553, 0.6472, 0.4006]], "relaxed_in": "r²SCAN+rVV10", "starting_structure": "a measured one from the Crystallography Open Database"}, "values": {"mean_charges_e": {"C": 0.4, "H": 0.08, "O": -1.15, "N": -1.31}, "charges_of_unlike_sites_e": {"C1": 0.02, "C2": 0.08, "C3": 0.03, "C4": 1.16, "C5": 0.91, "C6": 0.02, "C7": 0.02, "C8": 0.02, "C9": 0.56, "C10": 1.18, "H1": 0.01, "H2": 0.03, "H3": -0.01, "H4": -0.01, "H5": -0.02, "H6": 0.05, "H7": -0.01, "H8": 0.52, "H9": -0.01, "H10": -0.01, "H11": 0.0, "H12": 0.51, "H13": -0.01, "N1": -1.3, "N2": -1.26, "N3": -1.36}, "mean_basin_volumes_Å3": {"C": 8.0, "H": 6.3, "O": 13.4, "N": 17.2}}, "ground_state": {"method": "r²SCAN+rVV10", "program": "our DFT code", "energy_above_hull_meV_per_atom": 176, "magnetic_order": "none"}, "notes_on_the_results": {"notes": ["The remaining notes are on the crystal's structure and ground state.", "Its volume ends 5% smaller than in the measured structure from which it began. The calculation leaves out thermal and zero-point expansion."]}, "run_times": {"this_property": ["Our DFT code, r²SCAN+rVV10 single point with Bader charges (54 atoms, 96 k-points): 21 s on 16 vCPUs (AMD EPYC)."]}}